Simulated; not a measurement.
{"formula": "Sr2CuAl", "space_group": "R3m", "property": "magnetic moments under pressure", "method": {"name": "r²SCAN+rVV10, from cells of slightly less and more volume with the shape and atoms relaxed, at 0 K", "program": "dft", "known_error": "In our tests of r²SCAN on three strongly magnetic metals, the net moment's fall with pressure was within 12% of the measured one in two of them, but three times too small in YFe₂, and in 29 crystals whose d ln m/d ln V was 1 or more, another meta-GGA found no magnetic order in half, and typically differed by a factor of two in the rest."}, "notes": ["Its molecules, chains or layers are only weakly bound to one another, so the modulus, and any slope per GPa, is rough."], "caution": "The crystal's structure or ground state is in some doubt; see the notes after the results.", "structure": {"cell": {"a": 4.396, "c": 24.184}, "sites": [["Sr", "3a", 0, 0, 0], ["Sr", "3a", 0, 0, 0.174], ["Cu", "3a", 0, 0, 0.4201], ["Al", "3a", 0, 0, 0.7536]], "relaxed_in": "r²SCAN+rVV10", "starting_structure": "a calculated one from the Alexandria database"}, "values": {"log_moment_slope_with_log_volume": -2.82, "hydrostatic_bulk_modulus_GPa": 20.8}, "ground_state": {"method": "r²SCAN+rVV10", "program": "dft", "energy_above_hull_meV_per_atom": 69, "magnetic_order": "ferromagnetic", "kind_of_order_is_decided_in_this_method": false}, "notes_on_the_results": {"notes": ["With 2% less and more volume (steps of 0.02 in ln V), and the shape and atoms relaxed, in the same magnetic order, the pressure changes by +0.44 and −0.39 GPa, which is a bulk modulus of 20.8 GPa. Each 1% of volume changes a by 0.21% and c by 0.57%.", "The integral of the spin density's size, which is 0.15 μB per atom, changes by +5.15% when squeezed and by −6.12% when stretched, so d ln m/d ln V is −2.82. The net moment changes by +0.005 and −0.011 μB per formula unit.", "The remaining notes are on the crystal's structure and ground state.", "The magnetic order is undecided, since no order with opposed spins was tried. DFT often gives a metal weak moments that the real one lacks, so this one's may not be real."]}, "run_times": {"this_property": ["r²SCAN+rVV10 relaxation in a fixed cell, 5 runs (4 atoms, 1,728 k-points, spin-polarised): from 39 s (2 steps) to 88 s (3 steps) on 16 vCPUs, summing to 4.3 min."]}}